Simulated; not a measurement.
{"formula": "BaClF", "space_group": "P4/nmm", "property": "the elastic constants, and the bulk, shear and Young's moduli, in a hybrid", "method": {"name": "small strains in a hybrid, starting from the crystal as relaxed in HSEsol", "program": "dft", "run_in": "HSEsol", "as_run": ["The DFT code strained the relaxed crystal in HSEsol. Its stresses are corrected for a coarse k-mesh by runs of r²SCAN."], "in_general": "The crystal is strained slightly along each independent direction, in the hybrid that relaxed it and its own magnetic order. Each cell's atoms are relaxed on a coarse k-mesh, and r²SCAN's change of stress on a fine one corrects for that, except in a magnetic or correlated insulator, or where a strain nearly closes r²SCAN's gap. The moduli are Hill's means at 0 K. The DFT code relaxes the crystal and each strained cell's atoms, and gives the stresses. Our own scripts combine them and fit the constants."}, "notes": ["The DFT code strained the relaxed crystal in HSEsol. Its stresses are corrected for a coarse k-mesh by runs of r²SCAN."], "values": {"bulk_modulus_in_GPa": 49, "shear_modulus_in_GPa": 22, "Young's_modulus_in_GPa": 56}, "structure": {"origin_choice": 2, "cell": {"a": 4.346, "c": 7.157}, "sites": [["Ba", "2c", 0.25, 0.25, 0.2045], ["Cl", "2c", 0.25, 0.25, 0.6483], ["F", "2a", 0.75, 0.25, 0]], "relaxed_in": "HSEsol", "starting_structure": "a measured one from the Crystallography Open Database"}, "notes_on_the_results": {"notes": ["Elastic constants in GPa (atoms relaxed under strains of about 1%, x along a and y in the plane of a and b): C₁₁ = 80.6, C₁₂ = 27.3, C₁₃ = 39.2, C₃₃ = 69.3, C₄₄ = 21.6, C₆₆ = 25.3.", "A polycrystal, by Hill's mean: bulk modulus 49.1 GPa, shear modulus 21.6 GPa, Young's modulus 56.5 GPa, Poisson's ratio 0.31.", "Held at HSEsol's lattice and not its own, and with its atoms relaxed, r²SCAN gives a bulk modulus of 56.2 GPa and a shear modulus of 23.0 GPa."]}, "run_times": {"this_calculation": ["r²SCAN relaxation in a fixed cell for the elastic constants, 5 runs (6 atoms, 128 k-points): from 8 s (3 steps) to 36 s (5 steps) on 4 vCPUs, summing to 1.9 min.", "HSEsol relaxation in a fixed cell for the elastic constants, 4 runs (6 atoms, 32 k-points): from 13 s (2 steps) to 30 s (3 steps) on 16 vCPUs (AMD EPYC), summing to 86 s.", "r²SCAN single point for the elastic constants, 8 runs (6 atoms): from 2 s (32 k-points) to 4 s (128 k-points) on 4 vCPUs, summing to 23 s.", "Together these used 32 vCPU-minutes."]}}